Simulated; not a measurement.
{"subject": "a clean grain boundary", "material": "HfO2 (monoclinic)", "boundary": "(-101) twin boundary", "method": "Plane-wave PAW DFT in our DFT code, at 0 K, without vibrations or spin–orbit coupling. The cell is a periodic bicrystal of 96 atoms, with two equivalent boundaries about 16 Å apart. r²SCAN relaxed its atoms (to 0.01 eV/Å, from a shaken start in place of the program's test for saddles) and its third vector, with the other two held at r²SCAN's bulk lattice. The boundary's energy is the bicrystal's excess over the perfect crystal, on the same k-points in the plane. The work of separation is the energy to part one boundary into two faces in 2 times its repeat, so it has no plastic work and no larger reconstruction. The faces are as the cut leaves them, and may keep part of the boundary. r²SCAN relaxed the faces on a coarser mesh, and their energy is on one as fine as the bicrystal's. The values in HSE06 and PBEsol are single points on r²SCAN's structures, scaled evenly to each method's own bulk volume. The bicrystal's mesh has 12 k-points (8 in HSE06), a Gaussian smearing of 0.01 eV is extrapolated to none, and the smooth cutoff's middle is 540 eV in r²SCAN, 510 eV in HSE06 and 510 eV in PBEsol. The search for lower electronic states was on for these energies.", "search": "Potentials only proposed the structures. 1,630 trials, many with annealing, varied the grains' slide and the boundary's number of atoms, in repeats of up to 3 coincidence cells, at the crystal's own composition. Most ran on the learned potential NEP89, and the learned potential PET-MAD ranked the best. The first two searches, which were independent, ended on the same energy. No other form came close on the potential, and r²SCAN relaxed this one. The cut is the weakest that the potential found among 80 flat and wavy ones, with the two weakest compared in r²SCAN.", "lab_check": "Too few measurements could be compared to pass or fail our energies of oxides' boundaries. The mean error of r²SCAN was 0.83 J/m² for 2 loosely measured polycrystals, MgO and Al₂O₃ (45% of their size). Two or three ordered boundaries stood for each.", "our_tests": "These are of samples from all our crystals. Of 62 boundaries searched again, about three times as long and from other seeds, 4 fell by 3 to 5% in energy and no other by over 1%. In 30, grains 1.7 times as thick changed the energy by 1.3% on average (at most 6.5%), and the excess volume by 0.03 Å (10% of its mean). Relaxing 13 again, with no symmetry and the program's own tolerances and test for saddles, left 12 within 0.5%, while one grain of the other transformed. On six, VASP's r²SCAN was within 3% of our DFT code's in the work of separation, and in the energy within 4%, or 0.003 J/m² for a twin of 0.02.", "doubts": ["Its work of separation is an upper bound, as a larger repeat or a further search may find a weaker cut."], "geometry": {"relation": "The upper grain is the lower one turned by 180° about the boundary's normal.", "disorientation_deg": 180, "lower_grain's_directions": {"x": "[010]", "y": "[-10-1]"}, "r²SCAN_lattice_constants_A": [5.113, 5.182, 5.295], "r²SCAN_beta_deg": 99.5, "space_group": "P2₁/c", "in_series": ["twins by 180° about the boundary's normal"]}, "boundary_energy_J_m2": {"r²SCAN": 0.742, "HSE06": 0.735, "PBEsol": 0.704}, "work_of_separation_J_m2": {"r²SCAN": 2.36, "HSE06": 2.09, "PBEsol": 2.18}, "agreement": "The methods agree on the sign of the boundary's energy, and span 5% of r²SCAN's value. The methods agree on the sign of the work of separation, and span 11% of r²SCAN's value.", "r²SCAN_plain_faces": {"about": "r²SCAN relaxed the perfect crystal's slab, 14 Å thick or more and in its smallest repeat, at the flat cut on this plane that the potential found weakest. Where the grains' planes differ, it's the mean of their two slabs. Those faces may be polar, and then lie far above the reconstructed ones that a real crystal would have. The work to those faces is the work of that cleaving less the boundary's energy.", "work_of_cleaving_the_perfect_crystal_J_m2": 3.22, "work_of_separation_to_those_faces_J_m2": 2.48}, "r²SCAN_form": {"about": "A bond joins unlike atoms within 2.81 Å, so any between like atoms go uncounted. An atom is disturbed if its nearest shells, of twelve or more atoms, lie, as a root mean square, over a tenth of the shortest bond from their places in either grain. A hole's radius is the distance from its middle to the nearest nucleus. Counts are for one boundary.", "excess_volume_A3_per_A2": 0.06, "repeat_in_coincidence_cells": 1, "repeat's_area_A2": 34.9, "the_boundary's_plane_is": "no mirror or glide plane", "disturbed_atoms_per_nm2": 45.9, "net_bonds_missing_per_nm2": 0.0, "bonds_cut_in_separation_per_nm2": 17.2, "shortest_distances_A": {"bicrystal": {"Hf–Hf": 3.29, "Hf–O": 2.04, "O–O": 2.5}, "bulk": {"Hf–Hf": 3.31, "Hf–O": 2.04, "O–O": 2.53}}, "roomiest_hole's_radius_A": {"bicrystal": 2.21, "bulk": 2.03}}, "r²SCAN_sites": {"about": "The 12 most disturbed of the boundary's unlike sites, and then the bulk's. The bulk's charges and moments are each element's mean.", "columns": ["element", "height_over_the_boundary_A", "in_each_repeat", "bonds", "shortest_bond_A", "mean_bond_A", "voronoi_volume_A3", "bader_charge_e"], "rows": [["O", 0.55, 2, 3, 2.05, 2.09, 12.4, -1.34], ["O", 0.32, 2, 4, 2.18, 2.23, 13.0, -1.4], ["O", 1.24, 2, 3, 2.04, 2.07, 13.0, -1.34], ["Hf", 0.28, 2, 7, 2.04, 2.15, 9.2, 2.71], ["O", 2.09, 2, 4, 2.13, 2.2, 12.3, -1.39], ["O", 2.84, 2, 3, 2.05, 2.07, 13.2, -1.33], ["O", 1.89, 2, 4, 2.15, 2.19, 12.3, -1.39], ["Hf", 2.25, 2, 7, 2.08, 2.16, 9.4, 2.74], ["Hf", 1.68, 2, 7, 2.08, 2.16, 9.6, 2.74], ["O", 3.19, 2, 3, 2.05, 2.09, 12.9, -1.33], ["O", 4.82, 2, 3, 2.04, 2.07, 13.3, -1.34], ["O", 5.15, 2, 3, 2.04, 2.07, 13.1, -1.34], ["Hf", "bulk", null, 7, 2.04, 2.15, 9.2, 2.73], ["O", "bulk", null, 4, 2.14, 2.2, 12.2, -1.36], ["O", "bulk", null, 3, 2.04, 2.08, 13.2, -1.36]]}, "band_edges_eV": {"about": "The bicrystal's levels are of its sampled k-points alone, which can miss their extremes by tenths of an eV, and a level within about 0.05 eV of an edge can't be told from it. The grains' edges are the perfect crystal's, aligned by the potentials at the atoms in their middles, and where the grains differ, the edge nearer to midgap is taken, and their offset alone narrows the cell's gap. A level beyond its edge, or a gap wider than the crystal's, comes from that sampling or the thin grains, and means only that no level was found in the gap there.", "r²SCAN": {"gap": 4.54, "the_perfect_crystal's_gap": 4.59, "highest_filled_level_over_the_valence_edge": 0.06, "lowest_empty_level_over_the_conduction_edge": 0.01}, "HSE06": {"gap": 5.65, "the_perfect_crystal's_gap": 5.68, "highest_filled_level_over_the_valence_edge": 0.06, "lowest_empty_level_over_the_conduction_edge": 0.03}, "PBEsol": {"gap": 3.99, "the_perfect_crystal's_gap": 3.97, "highest_filled_level_over_the_valence_edge": 0.05, "lowest_empty_level_over_the_conduction_edge": 0.07}}, "r²SCAN_structure": {"about": "The relaxed bicrystal, in Cartesian Å. One boundary lies at z = 15.94, and the other at about 0.", "cell": [[5.182, 0.0, 0.0], [0.0, 6.728, 0.0], [-0.017, 0.0, 31.879]], "atoms": ["Hf 0.21 5.35 0.28", "O 1.34 3.40 0.32", "O 1.04 0.57 0.55", "O 3.63 2.12 1.24", "Hf 2.77 0.28 1.68", "O 3.86 5.07 1.89", "O 1.32 5.33 2.09", "Hf 2.44 3.50 2.25", "O 1.69 1.63 2.84", "O 4.25 0.44 3.19", "Hf 4.97 5.27 3.73", "O 3.92 3.28 3.84", "O 1.28 3.74 4.11", "Hf 0.22 1.76 4.25", "O 0.94 6.57 4.82", "O 3.51 5.42 5.15", "Hf 2.80 3.50 5.71", "O 3.85 1.52 5.86", "O 1.33 1.99 6.10", "Hf 2.38 0.01 6.25", "O 1.69 4.80 6.84", "O 4.28 3.68 7.11", "Hf 4.97 1.75 7.70", "O 3.92 6.49 7.86", "O 1.26 0.24 8.08", "Hf 0.21 4.98 8.24", "O 0.90 3.05 8.83", "O 3.49 1.92 9.10", "Hf 2.80 6.72 9.69", "O 3.85 4.74 9.84", "O 1.33 5.21 10.08", "Hf 2.38 3.23 10.23", "O 1.67 1.31 10.79", "O 4.24 0.16 11.12", "Hf 4.97 4.97 11.69", "O 3.91 2.99 11.83", "O 1.26 3.45 12.10", "Hf 0.22 1.46 12.21", "O 0.94 6.28 12.75", "O 3.49 5.10 13.10", "Hf 2.74 3.23 13.69", "O 3.86 1.40 13.85", "O 1.32 1.66 14.05", "Hf 2.41 6.45 14.26", "O 1.55 4.61 14.70", "O 4.14 6.15 15.39", "O 3.84 3.32 15.62", "Hf 4.97 1.38 15.66", "Hf 0.20 4.74 16.22", "O 1.34 6.69 16.26", "O 1.03 2.79 16.49", "O 3.62 1.24 17.18", "Hf 2.76 3.09 17.62", "O 3.85 5.02 17.83", "O 1.32 4.76 18.03", "Hf 2.43 6.60 18.19", "O 1.68 1.73 18.78", "O 4.24 2.92 19.12", "Hf 4.96 4.83 19.67", "O 3.91 0.08 19.78", "O 1.27 6.35 20.04", "Hf 0.21 1.61 20.19", "O 0.93 3.53 20.76", "O 3.50 4.67 21.09", "Hf 2.79 6.59 21.65", "O 3.84 1.85 21.80", "O 1.32 1.37 22.04", "Hf 2.37 3.35 22.19", "O 1.68 5.29 22.78", "O 4.28 6.42 23.05", "Hf 4.96 1.62 23.64", "O 3.91 3.60 23.80", "O 1.25 3.13 24.02", "Hf 0.21 5.11 24.18", "O 0.89 0.31 24.77", "O 3.48 1.44 25.04", "Hf 2.79 3.37 25.63", "O 3.84 5.35 25.78", "O 1.32 4.88 26.02", "Hf 2.37 0.13 26.17", "O 1.66 2.06 26.73", "O 4.23 3.20 27.06", "Hf 4.96 5.12 27.63", "O 3.90 0.38 27.77", "O 1.25 6.65 28.04", "Hf 0.21 1.90 28.15", "O 0.93 3.81 28.69", "O 3.48 4.99 29.04", "Hf 2.74 0.13 29.63", "O 3.85 1.97 29.78", "O 1.31 1.71 29.99", "Hf 2.40 3.64 30.20", "O 1.54 5.49 30.64", "O 4.13 3.94 31.33", "O 3.83 0.04 31.56", "Hf 4.97 1.99 31.60"]}, "run_times": ["search for the boundary's low forms, on the learned potential NEP89 (in LAMMPS) and the learned potential PET-MAD, 2 runs: 1,228 to 1,241 s each on 16 vCPUs (AMD EPYC).", "r²SCAN relaxation of the bulk, in our DFT code (12 atoms): 27 s on 16 vCPUs (AMD EPYC).", "r²SCAN relaxation of one form of the boundary, with single points of it and of the perfect crystal, in our DFT code (96 atoms): 88 s on 16 vCPUs (AMD EPYC).", "choice of the supercell (192 atoms): 2 s on 16 vCPUs (AMD EPYC).", "r²SCAN relaxation of the boundary's supercell, in our DFT code, 2 runs (192 atoms): 24 to 50 s each on 16 vCPUs (AMD EPYC).", "search for the weakest cut, on the learned potential PET-MAD, 3 runs (96 to 384 atoms): 121 to 456 s each on 16 vCPUs (AMD EPYC, Intel Xeon).", "r²SCAN relaxation and single point of the cleaved cell, in our DFT code (96 atoms): 329 s on 16 vCPUs (AMD EPYC).", "r²SCAN relaxation and single point of the cleaved cell, in our DFT code, 5 runs (48 to 384 atoms): 14 to 93 s each on one H100.", "r²SCAN single points of the bicrystal and the perfect crystal, in our DFT code (96 atoms): 201 s on 16 vCPUs (AMD EPYC).", "HSE06 relaxation of the bulk, in our DFT code (12 atoms): 187 s on 16 vCPUs (AMD EPYC).", "HSE06 single points of the bicrystal and the perfect crystal, in our DFT code (96 atoms): 88 s on one H200.", "HSE06 single point of the cleaved cell, in our DFT code (192 atoms): 136 s on one H100.", "PBEsol relaxation of the bulk, in our DFT code (12 atoms): 27 s on 16 vCPUs (AMD EPYC).", "PBEsol single points of the bicrystal and the perfect crystal, in our DFT code (96 atoms): 104 s on 16 vCPUs (AMD EPYC).", "PBEsol single point of the cleaved cell, in our DFT code (192 atoms): 20 s on one H100.", "search for the perfect crystal's weakest flat cut, on the learned potential PET-MAD (48 atoms): 98 s on 8 vCPUs (AMD EPYC)."]}